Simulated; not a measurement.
{"formula": "Y4MgMn3O12", "space_group": "P-1", "property": "magnetic ordering temperature, exchange couplings and magnons", "method": {"name": "r²SCAN+U (U = 1.7 eV on Mn) fit to collinear orders' energies, with a classical Monte Carlo", "program": "The DFT code and UppASD 6.0.2", "known_error": "On oxides and fluorides with a U it was mostly too low, and came within a quarter of the measured ordering temperature for 7 of 9 in our first test but only 1 of 11 in a second, where it gave 0.1 to 2 times the measured one, and it was far too high for a ferromagnetic iodide."}, "notes": ["The couplings are from the energies of collinear orders, with the relaxed crystal held. 25 runs were made, in cells of up to 40 atoms. The k-meshes have 40 to 80 points.", "The Curie–Weiss temperature is much rougher than an ordering temperature, and can have the wrong sign where couplings compete.", "A coupling's neighbours are the number of such pairs that an atom of its first site has, on average.", "With a U the couplings and magnons may still be too strong. Classical spins order too low, which can hide that in the temperature.", "An element's sites are numbered as they come in the structure.", "The remaining notes are on the crystal's structure and ground state.", "In our tests on oxides, the gap in r²SCAN with a U missed measured ones by 0.5 eV on average, and was about as often too wide as too narrow.", "r²SCAN+U can choose the wrong magnetic order, or give one to a crystal that really has none."], "caution": "Some of these results are doubtful; see the notes after them.", "structure": {"cell": {"a": 5.25, "b": 5.606, "c": 7.553, "alpha": 89.69, "beta": 89.55, "gamma": 89.34}, "sites": [["Y", "2i", 0.0211, 0.5743, 0.7534], ["Y", "2i", 0.4849, 0.0699, 0.7498], ["Mg", "1a", 0, 0, 0], ["Mn", "1b", 0, 0, 0.5], ["Mn", "1e", 0.5, 0.5, 0], ["Mn", "1h", 0.5, 0.5, 0.5], ["O", "2i", 0.1041, 0.0348, 0.2568], ["O", "2i", 0.2071, 0.3199, 0.5574], ["O", "2i", 0.2068, 0.3135, 0.9474], ["O", "2i", 0.3039, 0.8123, 0.5528], ["O", "2i", 0.3176, 0.7907, 0.9418], ["O", "2i", 0.3871, 0.5386, 0.2404]], "relaxed_in": "r²SCAN+U (U = 1.7 eV on Mn)", "starting_structure": "a guess, made by putting other elements into another crystal's structure, and relaxing or resizing it with learned potentials"}, "values": {"curie_temperature_K": 146, "mean_field_temperature_K": 270, "curie_weiss_temperature_K": 260, "model_keeps_the_order": true, "magnon_bandwidth_meV": 79, "spin_wave_stiffness_meV_Å2": 65, "exchange_stiffness_pJ_per_m": 1.3, "mean_spins_with_what_they_induce_μB": {"Mn1": 4.0, "Mn2": 3.0, "Mn3": 4.0}, "chief_couplings": [{"pair": "Mn2–Mn3", "distance_Å": 3.78, "neighbours": 2, "J_meV": 17.7}, {"pair": "Mn1–Mn3", "distance_Å": 3.82, "neighbours": 2, "J_meV": 9.8}, {"pair": "Mn1–Mn3", "distance_Å": 3.86, "neighbours": 2, "J_meV": 22.2}, {"pair": "Mn1–Mn1", "distance_Å": 7.55, "neighbours": 2, "J_meV": -4.5}]}, "ground_state": {"method": "r²SCAN+U", "program": "dft", "energy_above_hull_meV_per_atom": 8, "magnetic_order": "ferromagnetic"}, "notes_on_the_results": {"notes": ["They are fitted to E = −Σ J e·e over pairs of unit vectors, so a positive J favours parallel spins. There are 16 couplings, out to 7.6 Å, which take in those of longer bonds. Of the couplings, 12 are too small to tell from none, and taken as none. The fit has no separate term for 2 bonds within that reach. The fit misses the energies by 0.98 meV per spin, where those energies span 67 meV per spin. With only 7 of the couplings it misses by 1.2, so the others may be standing in for something else, and the results are rough.", "All of one atom's couplings add up to: Mn1 +54.9, Mn2 +35.5, Mn3 +99.4 meV.", "In the model this order is stable against every small turn, so no spiral, canting or other order lies lower.", "The magnons are from linear spin-wave theory without anisotropy. Their stiffness is the geometric mean of three principal values that run from 45 to 120 meV Å².", "With the same couplings, quantum spins that all had one S would have mean-field and Curie–Weiss temperatures (S + 1)/S times as large as these classical ones. But the model's moments differ in size, and if the real spins do too, no such factor holds.", "The remaining notes are on the crystal's structure and ground state.", "The gap depends on the magnetic order: on the k-points of the final runs in r²SCAN+U, an order with opposed spins at +9.7 meV per Mn has a gap about 0.3 eV wider than the given order's."]}, "run_times": {"this_property": ["r²SCAN+U single point, 25 runs (spin-polarised): from 17 s (20 atoms, 80 k-points) to 83 s (40 atoms, 48 k-points) on 16 vCPUs (AMD EPYC), summing to 19 min.", "UppASD, classical Heisenberg Monte Carlo temperature scan with the model's ground state and spin waves (3 spins and 7 couplings per cell, supercells of some thousands of spins): 30 s on 16 vCPUs (AMD EPYC).", "Together these used 5.3 vCPU-hours."]}}